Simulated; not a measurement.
{"formula": "InAlP2", "space_group": "I-42d", "property": "thermal expansion", "method": {"name": "the quasi-harmonic approximation to first order (Grüneisen's relation), by finite displacements in r²SCAN", "program": "The DFT code for the forces and stresses, with our own scripts for the phonons and their sums", "known_error": "In our test of r²SCAN on 31 insulators without moments, mostly simple and all bonded in three dimensions, the mean coefficient near 300 K was typically 9% from the measured one, and nine in ten were within 20%, while the seven whose axes were compared, all uniaxial, were typically 1 × 10⁻⁶/K off along an axis and 4 at worst, which a crystal that expands more may exceed."}, "notes": ["The phonons are frozen waves at 3 special wavevectors, in supercells of up to 32 atoms, with the crystal pulled and pushed by up to 0.8%.", "The modes and the stiffness are kept as at 0 K, so above 300 K a real crystal's coefficient usually rises further than these do.", "The full quasi-harmonic approximation, which lets the crystal soften as it swells and here, as a simplification, takes each frequency as a straight line in the strain, tends to overshoot in insulators.", "The listed modes are at the volume of 0 K, and their Grüneisen parameters are for pressure from all sides. A single mode's is less sure than a group's, above all at a low frequency.", "Left out are defects, melting and other changes of phase, and any anharmonicity beyond the modes' shift with strain.", "A mean coefficient is over the directions, and at one temperature unless a range is named. The bulk moduli are Reuss's bound. Those at 0 and 300 K are the static lattice's at those temperatures' volumes, so they have only the softening that comes from swelling. The modes are grouped by frequency, and their Grüneisen parameters are weighted by heat capacity. Those, the thermal pressures and any compliances are at the volume of 0 K with zero-point motion, and the mean coefficient is the thermal pressure over three times the modulus there.", "Wavevectors q are in the reciprocal axes of the conventional cell.", "The remaining notes are on the crystal's structure and ground state.", "The gap in r²SCAN is typically 20 to 30% too narrow, by our tests."], "values": {"mean_linear_expansion_at_300_K_1e-6_per_K": 4.3, "expansion_by_axis_at_300_K_1e-6_per_K": {"a": 4.6, "b": 4.6, "c": 3.6}, "thermal_pressure_by_axis_at_300_K_MPa_per_K": {"a": 1.0, "b": 1.0, "c": 0.96}, "compliances_at_0_K_per_TPa": {"S11 + S12": 8.82, "S13": -4.53, "S33": 13.3}, "mean_linear_expansion_by_temperature_1e-6_per_K": {"100 K": 0.6, "200 K": 3.1, "300 K": 4.3, "400 K": 4.8, "500 K": 5.0, "700 K": 5.3, "1000 K": 5.4, "1300 K": 5.5}, "mean_linear_expansion_from_300_to_1000_K_1e-6_per_K": 5.1, "fully_quasi_harmonic_expansion_at_300_K_1e-6_per_K": 4.3, "mean_gruneisen_parameter_at_300_K": 0.64, "mean_frequency_by_third_of_the_modes_cm-1": {"lowest": 99, "middle": 271, "highest": 397}, "gruneisen_parameter_by_third_of_the_modes": {"lowest": -0.2, "middle": 1.0, "highest": 1.4}, "part_of_mean_expansion_by_third_of_the_modes_1e-6_per_K": {"lowest": -0.6, "middle": 2.2, "highest": 2.7}, "thermal_pressure_at_300_K_MPa_per_K": 1.0, "zero_point_swelling_percent_of_volume": 0.45, "volume_at_300_K_Å3_per_atom": 23.07, "density_at_300_K_g_per_cm3": 3.67, "static_bulk_modulus_GPa": 79, "bulk_modulus_at_0_K_GPa": 78, "bulk_modulus_at_300_K_GPa": 77, "heat_capacity_at_constant_pressure_at_300_K_J_per_K_mol_atoms": 21.6, "specific_heat_at_300_K_J_per_g_K": 0.424, "calculated_wavevectors": [{"at": "q = (1/4, 0, 1/4)", "percent_of_zone": 25.0, "modes_as_cm-1_and_gruneisen_parameter": [[47, -0.2], [57, 0.1], [80, 0.1], [91, -0.1], [95, -0.1], [102, -0.1], [133, -0.1], [161, -0.1], [162, -0.1], [239, 0.88], [248, 0.86], [273, 0.85], [302, 1.24], [314, 1.23], [317, 1.23], [320, 1.28], [325, 1.12], [340, 1.25], [394, 1.53], [401, 1.5], [408, 1.48], [419, 1.57], [430, 1.49], [448, 1.29]]}, {"at": "q = (1/4, 0, 3/4)", "percent_of_zone": 25.0, "modes_as_cm-1_and_gruneisen_parameter": [[63, -0.5], [75, -0.3], [81, -0.5], [91, -0.4], [92, -0.1], [103, -0.2], [145, -0.4], [150, -0.3], [175, 0.55], [226, 0.82], [248, 0.98], [261, 0.98], [302, 1.26], [307, 1.28], [319, 1.24], [323, 1.26], [334, 1.2], [343, 1.23], [395, 1.43], [408, 1.36], [414, 1.58], [420, 1.51], [426, 1.44], [442, 1.38]]}, {"at": "q = (1/2, 1/4, 1/4)", "percent_of_zone": 50.0, "modes_as_cm-1_and_gruneisen_parameter": [[68, -0.7], [72, -0.5], [80, -0.5], [87, -0.2], [97, -0.1], [103, -0.1], [139, -0.3], [156, -0.1], [193, 0.72], [222, 0.85], [248, 0.82], [259, 0.87], [300, 1.24], [309, 1.26], [317, 1.16], [321, 1.22], [336, 1.22], [343, 1.21], [395, 1.53], [404, 1.48], [412, 1.42], [421, 1.47], [427, 1.56], [434, 1.41]]}]}, "structure": {"cell": {"a": 5.691, "c": 11.327}, "sites": [["In", "4a", 0, 0, 0], ["Al", "4b", 0, 0, 0.5], ["P", "8d", 0.2773, 0.25, 0.125]], "relaxed_in": "r²SCAN", "starting_structure": "a calculated one from the Alexandria database"}, "ground_state": {"method": "r²SCAN", "program": "dft", "energy_above_hull_meV_per_atom": 0, "magnetic_order": "none"}, "notes_on_the_results": {"notes": ["As a check, another set that samples the zone more coarsely (3 special wavevectors, in supercells of up to 32 atoms) gives a mean coefficient of 4.2 × 10⁻⁶/K and a mean Grüneisen parameter of 0.63. Along an axis the two sets' coefficients differ by up to 0.6 × 10⁻⁶/K. Both sets were chosen by the learned potentials PET-OMAD and PET-MAD, which give 3.0 and 4.7 × 10⁻⁶/K for the mean coefficient, on structures that the potentials relaxed and DFT didn't.", "In the coarser set of wavevectors, the Grüneisen parameters of the groups of modes differ by up to 0.03, and their mean frequencies by up to 1%.", "Modes with a negative Grüneisen parameter cancel 13% of what the rest adds to the mean coefficient. In the coarser set that share is 17%.", "In DFT the crystal has no imaginary mode at the wavevectors that were calculated for these numbers, near the volume that zero-point motion gives it. It is stable throughout the zone in the learned potentials PET-OMAD, PET-MAD and PET-OMat, on structures that the potentials relaxed and DFT didn't.", "A separate calculation of its harmonic spectrum, by frozen waves, found no imaginary mode at its own wavevectors."]}, "run_times": {"this_property": ["The learned potential PET-OMAD, relaxation, and quasi-harmonic phonons in supercells (8-atom unit cell): 2.6 min on 4 vCPUs (AMD EPYC).", "The learned potential PET-MAD, relaxation, and quasi-harmonic phonons in supercells (8-atom unit cell): 3.6 min on 4 vCPUs (AMD EPYC).", "The learned potential PET-OMat, relaxation, and quasi-harmonic phonons in supercells (8-atom unit cell): 77 s on 4 vCPUs (Intel Xeon).", "r²SCAN single point, 12 runs (8 atoms, 147 k-points): 6 to 11 s each on 4 vCPUs (AMD EPYC), summing to 96 s.", "r²SCAN single point, 252 runs (32 atoms): from 14 s (32 k-points) to 43 s (48 k-points) on 16 vCPUs (AMD EPYC), summing to 1.7 h.", "Together these used 28 vCPU-hours."]}}